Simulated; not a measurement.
{"formula": "Ag2Ni3F8", "space_group": "C2/m", "property": "magnetic ordering temperature, exchange couplings and magnons", "method": {"name": "r²SCAN+U (U = 2.4 eV on Ni) fit to collinear orders' energies, with a classical Monte Carlo", "program": "The DFT code and UppASD 6.0.2", "known_error": "On oxides and fluorides with a U it was mostly too low, and came within a quarter of the measured ordering temperature for 7 of 9 in our first test but only 1 of 11 in a second, where it gave 0.1 to 2 times the measured one, and it was far too high for a ferromagnetic iodide."}, "notes": ["These values belong to the calculated collinear order, which may well not be the real one, and another order would have others.", "The couplings are from the energies of collinear orders, with the relaxed crystal held. 26 runs were made, in cells of up to 26 atoms. The k-meshes have 30 to 60 points.", "The model leaves out anisotropy, which can hold a collinear order against a small gain.", "The Curie–Weiss temperature is much rougher than an ordering temperature, and can have the wrong sign where couplings compete.", "A coupling's neighbours are the number of such pairs that an atom of its first site has, on average.", "With the same couplings, quantum spins S would have mean-field and Curie–Weiss temperatures (S + 1)/S times as large as these classical ones.", "With a U the couplings and magnons may still be too strong. Classical spins order too low, which can hide that in the temperature.", "An element's sites are numbered as they come in the structure.", "The remaining notes are on the crystal's structure and ground state.", "In our tests on five chlorides and bromides, the gap in r²SCAN with a U was up to 1.5 eV too narrow. We have tested no fluoride, whose gap may be several eV too narrow.", "r²SCAN+U can choose the wrong magnetic order, or give one to a crystal that really has none."], "caution": "Some of these results are doubtful; see the notes after them.", "values": {"curie_temperature_K": null, "mean_field_temperature_K": null, "curie_weiss_temperature_K": 8.0, "model_keeps_the_order": false, "magnon_bandwidth_meV": null, "mean_spins_with_what_they_induce_μB": {"Ni1": 2.0, "Ni2": 2.0}, "chief_couplings": [{"pair": "Ni2–Ni2", "distance_Å": 2.98, "neighbours": 1, "J_meV": 1.58}, {"pair": "Ni2–Ni2", "distance_Å": 3.14, "neighbours": 1, "J_meV": 0.19}, {"pair": "Ni2–Ni2", "distance_Å": 5.25, "neighbours": 2, "J_meV": -0.01}, {"pair": "Ni2–Ni2", "distance_Å": 5.78, "neighbours": 2, "J_meV": -0.02}, {"pair": "Ni2–Ni2", "distance_Å": 6.04, "neighbours": 2, "J_meV": -0.06}, {"pair": "Ni2–Ni2", "distance_Å": 6.12, "neighbours": 4, "J_meV": -0.1}, {"pair": "Ni2–Ni2", "distance_Å": 6.54, "neighbours": 4, "J_meV": 0.01}, {"pair": "Ni1–Ni2", "distance_Å": 3.06, "neighbours": 4, "J_meV": 0.57}, {"pair": "Ni1–Ni2", "distance_Å": 5.25, "neighbours": 4, "J_meV": -0.02}, {"pair": "Ni1–Ni2", "distance_Å": 5.76, "neighbours": 4, "J_meV": -0.06}, {"pair": "Ni1–Ni1", "distance_Å": 5.25, "neighbours": 2, "J_meV": 0.02}, {"pair": "Ni1–Ni1", "distance_Å": 6.12, "neighbours": 2, "J_meV": -0.06}]}, "structure": {"cell": {"a": 11.56, "b": 6.119, "c": 5.25, "beta": 71.99}, "sites": [["Ag", "4i", 0.2733, 0, 0.1621], ["Ni", "2a", 0, 0, 0], ["Ni", "4h", 0, 0.2567, 0.5], ["F", "4i", 0.0946, 0, 0.5998], ["F", "4i", 0.3985, 0, 0.4399], ["F", "8j", 0.0989, 0.2242, 0.1148]], "relaxed_in": "r²SCAN+U (U = 2.4 eV on Ni)", "starting_structure": "a calculated one from the Alexandria database"}, "ground_state": {"method": "r²SCAN+U", "program": "dft", "energy_above_hull_meV_per_atom": 44, "magnetic_order": "ferromagnetic", "kind_of_order_is_decided_in_this_method": false}, "notes_on_the_results": {"notes": ["They are fitted to E = −Σ J e·e over pairs of unit vectors, so a positive J favours parallel spins. There are 16 couplings, out to 7.2 Å, which take in those of longer bonds. Of the couplings, 3 are too small to tell from none, and taken as none. The fit has no separate term for one bond within that reach, at 7.18 Å, so its coupling is either missing or taken in by others. The fit misses the energies by 0.01 meV per spin, where those energies span 2.4 meV per spin. One of the orders lies 0.18 meV per spin below the calculated order.", "All of one atom's couplings add up to: Ni1 +1.89, Ni2 +2.18 meV.", "Cooled in UppASD, the model ends in another collinear order, 0.17 meV per spin below this order. That gain is 14.4% of the cooled state's energy. In that state the Ni1–Ni2 pairs at 5.76 Å that are parallel in this order have a mean cosine of −1.00, and the Ni2–Ni2 pairs at 5.78 Å that are parallel in this order have a mean cosine of −1.00.", "In a classical Monte Carlo (UppASD) the cooled state orders at 4.1 K, against 9.4 K in mean field. Since that state isn't the collinear order that was calculated, neither of its temperatures is given as a value.", "The remaining notes are on the crystal's structure and ground state.", "The crystal's relaxation moved far from the starting structure.", "The magnetic order is undecided, since the lowest states are too close to rank with confidence.", "The gap depends on the order: in r²SCAN+U and on the same k-points, another state, with opposed spins and no net moment, has a gap that is 0.11 eV wider."]}, "run_times": {"this_property": ["r²SCAN+U single point, 3 runs (13 atoms, 60 k-points, spin-polarised): 15 to 37 s each on 4 vCPUs (AMD EPYC), summing to 72 s.", "r²SCAN+U single point, 23 runs (26 atoms, spin-polarised): from 10 s to 27 s (both of those: 30 k-points) on 16 vCPUs (AMD EPYC), summing to 6.7 min.", "UppASD, classical Heisenberg Monte Carlo temperature scan with the model's ground state (3 spins and 30 couplings per cell, supercells of some thousands of spins): 35 s on 16 vCPUs (AMD EPYC).", "Together these used 2.0 vCPU-hours."]}}